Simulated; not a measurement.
{"what": "The passage of one Zn atom through graphene with a divacancy whose 4 rim atoms are replaced by O.", "series": ["Metals through graphene with a divacancy whose 4 rim atoms are replaced by O (the metal changes)", "Zn through openings in graphene (the opening changes)"], "method": "Plane-wave PAW DFT in our DFT code, with a smooth cutoff about 540 eV, Gaussian smearing of 0.05 eV, a dipole correction and a search for lower electronic states at each minimum and top. Structures, and every value that names no other method, are from r²SCAN+rVV10 on a shifted 2×2 k-mesh, at its own lattice constant. The values of HSE06+rVV10, rev-vdW-DF2, RPBE are single points at those structures, and not their own minima or saddles. HSE06's rVV10 has our DFT code's own fitted damping. RPBE has no dispersion. Each value under energies includes the change that r²SCAN+rVV10 gave on a shifted 4×4 k-mesh. The periodic cell is neutral, with one guest, and the sheet free-standing, with no substrate, metal film or field. Energies are static, with no zero-point or thermal terms, and with collinear spin and no spin–orbit coupling.", "search": "The learned potential PET-MAD-S 1.6 proposed the structures: it dropped the atom on up to ten spots of each face (or of one, where they're alike) and put it at 16 random places in the sheet, all within 2.5 Å of the defect's middle, and relaxed 4 ways through, of which 2 had their minima relaxed in DFT. The minima and tops given here were then relaxed in r²SCAN+rVV10, with every atom free and the cell fixed, the tops by a climbing elastic band. The atom was also dropped into the widest channel in r²SCAN+rVV10 itself. The path is the lowest over all those hops, which may be joined through copies by symmetry. Hops that looked far lower than the highest weren't climbed. No path was tried on which the atom stays behind in place of one of the sheet's, so a lower route may exist.", "lab_check": "The barriers are unchecked, as we found no measured one for a metal's passage through a known opening. Against related measurements, mostly on supported sheets or bulk crystals, r²SCAN+rVV10 missed two of our marks. Taking a top under the free atom's energy plus 0.3 eV as passable, it gave 4 of 5 reported outcomes (3 of them inferred with DFT's help), but not the only one that was blocked, Au at bilayer silica. For K on graphene it gave a binding 46% (0.46 eV) stronger, and a height just over 7% lower, than those on graphite, against marks of 25% and 7%. It met our marks on 6 bond lengths in graphene's holes (1.2% off on average; 4 are EXAFS fits of N-doped carbon powders) and on adatoms' sites and magnetism (5 of 6 right, but not Co's site).", "known_errors": "The search can miss a lower path or minimum. A second one, with other random starts and twice the effort, moved 5 of 58 random cases' barriers by over 0.1 eV: one down by 0.4 eV (53%), and four up by 8 to 14%. Another learned potential led DFT to a barrier over 0.1 eV lower in 2 of 27 (by 4 to 5%), and to such a deeper minimum in 1 of 28 (by 7% of its binding). Cells about twice as large moved 10 barriers by 0.05 eV on average (1.5% of their mean, but 45% of the smallest), and their binding energies by up to 7%, though the cases that depend most on the k-mesh weren't among them. In 4 cases VASP, on the same structures, differed by up to 0.02 eV in the barrier (at most 8%) and up to 0.13 eV in the binding energy (29% of that one).", "definitions": "A minimum counts if the guest has pulled none of the sheet's atoms from its place and lies within 3.3 Å of the defect's axis, or else only where no other was found. A landing is the lowest such one that an atom dropped from that side relaxed into, which can lie within the sheet, or at which the proposed paths stopped at over 0.5 Å from the middle on that side, if the way from there has the same top. A barrier is the path's top over that landing, so it leaves out the energy to get away again afterwards. The binding energy is the free atom's and the empty sheet's, less that of the deepest minimum that counts, which needn't lie on the path. A height is over the sheet's middle plane, as that lies about the atom. The solid metal is hcp Zn.", "empty_sheet": {"cell": "C66O4", "unstrained_lattice_constant_A": 2.455, "faces_are_alike": true, "widest_straight_channel_radius_to_the_nuclei_A": 1.9, "buckling_A": 0.01, "cell_moment_muB": {"r²SCAN+rVV10": 0.0, "HSE06+rVV10": 0.0, "rev-vdW-DF2": 0.0, "RPBE": 0.0}, "work_function_of_the_upper_face_eV": 3.96, "about": "This is the lowest form that was found from starts near the plain cut. One whose atoms have hopped to other sites could be lower.", "largest_move_as_the_opening_relaxed_A": 0.1}, "free_atom_moment_muB": {"r²SCAN+rVV10": 0.0, "HSE06+rVV10": 0.0, "rev-vdW-DF2": 0.0, "RPBE": 0.0}, "energies": {"barrier_from_above_eV": {"r²SCAN+rVV10": 2.53, "HSE06+rVV10": 2.63, "rev-vdW-DF2": 3.21, "RPBE": 3.85}, "binding_energy_eV": {"r²SCAN+rVV10": 0.15, "HSE06+rVV10": 0.15, "rev-vdW-DF2": 0.13, "RPBE": -0.12}, "top_over_the_free_atom_eV": {"r²SCAN+rVV10": 2.38, "HSE06+rVV10": 2.48, "rev-vdW-DF2": 3.08, "RPBE": 3.97}, "deepest_minimum_over_the_solid_metal_eV": {"r²SCAN+rVV10": 1.53}, "top_over_the_solid_metal_eV": {"r²SCAN+rVV10": 4.06}, "deepest_minimum_over_an_adatom_on_the_perfect_sheet_eV": {"r²SCAN+rVV10": -0.01, "HSE06+rVV10": 0.0, "rev-vdW-DF2": 0.0, "RPBE": 0.02}, "top_over_an_adatom_on_the_perfect_sheet_eV": {"r²SCAN+rVV10": 2.52, "HSE06+rVV10": 2.63, "rev-vdW-DF2": 3.2, "RPBE": 3.87}}, "agreement": {"barrier_from_above": "The 4 functionals span 1.32 eV (52% of r²SCAN+rVV10's value), and agree on the sign.", "binding_energy": "The 4 functionals span 0.27 eV (180% of r²SCAN+rVV10's value), and differ in sign.", "top_over_the_free_atom": "The 4 functionals span 1.59 eV (67% of r²SCAN+rVV10's value), and agree on the sign."}, "rates": {"about": "log₁₀ of the passages a second of an atom at the upper landing, by Arrhenius's law with an assumed, and not calculated, attempt frequency of 10¹³ per second. It leaves out getting away on the far side, and the atom's leaving by easier ways.", "at_100_C": {"r²SCAN+rVV10": -21.2, "HSE06+rVV10": -22.5, "rev-vdW-DF2": -30.4, "RPBE": -39.0, "spread_in_decades": 17.8}, "at_400_C": {"r²SCAN+rVV10": -5.9, "HSE06+rVV10": -6.7, "rev-vdW-DF2": -11.0, "RPBE": -15.8, "spread_in_decades": 9.9}}, "landing_from_above": {"height_A": 2.85, "nearest_neighbours_A": {"O": [3.42, 3.43, 3.43, 3.45]}, "guest_hirshfeld_moment_muB": 0.0, "guest_bader_charge_e": 0.04, "largest_move_of_a_sheet_atom_A": 0.04, "cell_moment_muB": {"r²SCAN+rVV10": 0.0, "HSE06+rVV10": 0.0, "rev-vdW-DF2": 0.0, "RPBE": 0.0}, "work_function_of_the_upper_face_eV": 4.06}, "top_of_the_path": {"height_A": 0.34, "nearest_neighbours_A": {"O": [1.93, 1.93, 1.93, 1.93]}, "guest_hirshfeld_moment_muB": 0.12, "guest_bader_charge_e": 1.32, "largest_move_of_a_sheet_atom_A": 0.12, "cell_moment_muB": {"r²SCAN+rVV10": 0.65, "HSE06+rVV10": 0.0, "rev-vdW-DF2": 0.52, "RPBE": 0.46}, "about_the_moments": "On the finer k-mesh r²SCAN+rVV10 gives the cell 0.0 μB, so these moments, and the splitting of any levels, come partly from the coarser one.", "work_function_of_the_upper_face_eV": 3.3, "energy_of_bending_the_sheet_alone_eV": 0.8}, "path": {"about": "From above to below, in r²SCAN+rVV10, without the finer mesh. Energies count from the landing from above, and the images' include the smearing's entropy.", "steps": [{"minimum_eV": 0.0, "height_A": 2.85, "nearest_neighbours_A": {"O": [3.42, 3.43, 3.43, 3.45]}}, {"hop": "climbed", "top_eV": 2.72, "images_height_A": [2.85, 2.33, 1.67, 0.99, 0.34, -0.08], "images_eV": [0.0, 0.06, 0.53, 1.78, 2.72, 2.71], "images_cell_moment_muB": [0, 0, 0, 0, 0, 0]}, {"minimum_eV": 2.71, "height_A": -0.08, "nearest_neighbours_A": {"O": [1.91, 1.91, 1.91, 1.91]}}, {"hop": "a copy of another by symmetry", "top_eV": 2.72, "images_height_A": [0.08, -0.34, -0.99, -1.67, -2.33, -2.85], "images_eV": [2.71, 2.72, 1.78, 0.53, 0.06, 0.0], "images_cell_moment_muB": [0, 0, 0, 0, 0, 0]}, {"minimum_eV": 0.0, "height_A": -2.85, "nearest_neighbours_A": {"O": [3.42, 3.43, 3.43, 3.45]}}], "crosses_this_far_from_the_axis_A": 0.0}, "structures": {"about": "Cartesian positions in Å, from r²SCAN+rVV10, of the guest and of 24 of the sheet's atoms about its way.", "cell": [[14.728, 0.0, 0.0], [-7.364, 12.755, 0.0], [0.0, 0.0, 14.0]], "empty": ["C -1.78 2.49 0.00", "O -0.58 1.81 0.00", "C -1.82 3.88 0.00", "C 1.82 -3.88 0.00", "O 0.58 -1.81 0.00", "C 1.78 -2.49 0.00", "O 1.86 0.41 0.00", "C 3.04 -0.30 0.00", "C 0.63 2.48 0.00", "C 1.84 1.78 0.00", "C 0.63 3.90 0.00", "C 2.98 -1.72 0.00", "C 4.27 0.37 0.00", "C 3.06 2.49 0.00", "C -4.27 -0.37 0.00", "C -4.30 -1.79 0.00", "C -3.06 -2.49 0.00", "C -3.04 0.30 0.00", "O -1.86 -0.41 0.00", "C -2.98 1.72 0.00", "C -0.63 -3.90 0.00", "C 0.59 -4.62 0.00", "C -1.84 -1.78 0.00", "C -0.63 -2.48 0.00"], "landing_from_above": ["Zn -0.01 0.01 2.83", "C -1.78 2.49 -0.02", "O -0.58 1.81 -0.02", "C -1.82 3.88 -0.01", "C 1.82 -3.88 -0.02", "O 0.58 -1.81 -0.04", "C 1.78 -2.49 -0.02", "O 1.86 0.41 -0.02", "C 3.04 -0.30 -0.01", "C 0.63 2.49 0.00", "C 1.84 1.79 0.00", "C 0.63 3.90 0.02", "C 2.98 -1.72 -0.01", "C 4.27 0.37 0.01", "C 3.07 2.49 0.02", "C -4.27 -0.37 -0.01", "C -4.30 -1.79 0.01", "C -3.07 -2.49 0.00", "C -3.04 0.30 -0.02", "O -1.86 -0.41 -0.03", "C -2.98 1.72 -0.03", "C -0.63 -3.90 -0.01", "C 0.59 -4.62 -0.02", "C -1.84 -1.79 -0.02", "C -0.63 -2.49 -0.02"], "top_of_the_path": ["Zn 0.00 0.00 0.38", "C -1.82 2.51 0.06", "O -0.52 1.84 0.10", "C -1.81 3.90 0.03", "C 1.81 -3.90 0.02", "O 0.52 -1.84 0.08", "C 1.82 -2.51 0.04", "O 1.85 0.47 0.10", "C 3.08 -0.32 0.05", "C 0.68 2.56 0.01", "C 1.88 1.87 0.01", "C 0.64 3.95 -0.02", "C 2.98 -1.72 0.04", "C 4.29 0.38 0.03", "C 3.10 2.53 -0.02", "C -4.29 -0.38 0.03", "C -4.32 -1.80 0.00", "C -3.10 -2.53 -0.03", "C -3.08 0.32 0.05", "O -1.85 -0.47 0.08", "C -2.98 1.72 0.05", "C -0.64 -3.95 -0.03", "C 0.60 -4.64 -0.01", "C -1.88 -1.87 -0.01", "C -0.68 -2.56 -0.01"]}, "run_times": ["relaxation with r²SCAN+rVV10 in our DFT code (2 atoms): 4 s on 8 vCPUs (AMD EPYC).", "starting structures, relaxed by the learned potential PET-MAD-S 1.6 (70 atoms): 58 s on 4 vCPUs (AMD EPYC).", "r²SCAN+rVV10 relaxations in our DFT code, with searches for lower electronic states, 11 runs (70 to 71 atoms): 95 to 382 s each on 16 vCPUs (AMD EPYC).", "a search for resting places and paths, by the learned potential PET-MAD-S 1.6 (71 atoms): 806 s on 8 vCPUs (Intel Xeon).", "r²SCAN+rVV10 climbing elastic band in our DFT code, with a search for lower electronic states at its top (71 atoms): 551 s on 16 vCPUs (AMD EPYC).", "single points in our DFT code, with searches for lower electronic states, by r²SCAN+rVV10, rev-vdW-DF2, RPBE, 4 runs (1 to 71 atoms): 28 to 564 s each on 16 vCPUs (AMD EPYC).", "HSE06+rVV10 single point in our DFT code, started from r²SCAN+rVV10's, with searches for lower electronic states, 4 runs (1 to 71 atoms): 15 to 37 s each on one H200.", "single points in our DFT code, with searches for lower electronic states, by r²SCAN+rVV10 (70 atoms): 87 s on 16 vCPUs (Intel Xeon).", "r²SCAN+rVV10 relaxation of the solid metal in our DFT code (2 atoms): 17 s on 8 vCPUs (AMD EPYC)."]}